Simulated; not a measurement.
{"formula": "CrUO4", "space_group": "Pbcn", "property": "dielectric response", "method": {"name": "r²SCAN+U (U = 1 eV on Cr and 1 eV on uranium) finite displacements for the vibrations and the Born charges, by forces and Berry phases, and HSE06 perturbation theory for the electronic permittivity, at 0 K, in its magnetic order", "program": "dft", "known_error": "In our tests of this method on magnetic insulators in which HSE06 gave a value, most of them with a U, the electronic permittivity was typically 5% from the measured one (12 crystals, whose mean errors reached 10%), and the static one typically 7% (15, many measured at room temperature, whose mean errors reached 21%)."}, "notes": ["Perturbation theory here doesn't take r²SCAN with spin, so the electronic permittivity is HSE06's, on the same structure.", "The indices and the reflectance, at normal incidence, hold well below the gap and above the vibrations, and the polarisability is by Clausius and Mossotti's relation. A single permittivity is a mean over directions, and the single index and the reflectance follow from the mean electronic permittivity. The principal indices are listed lowest first, and the birefringence is their spread.", "Tensors have x along a and y in the plane of a and b, and a Born tensor is that of the atom at its site's listed position, with a row for each direction of the field. An element's sites are numbered in the structure's order.", "The listed frequencies are harmonic, at Γ and transverse, with each degenerate set given once. Stability away from Γ wasn't calculated.", "The values leave out spin–orbit coupling.", "The remaining notes are on the crystal's structure and ground state.", "The ground state's moments on uranium are the spins alone, without the orbital moments that spin–orbit coupling brings. The real moments on uranium, and their order, may be quite different, or they may vanish.", "In our tests on oxides, the gap in r²SCAN with a U missed measured ones by 0.5 eV on average, and was about as often too wide as too narrow.", "With spin–orbit coupling a gap in r²SCAN+U is usually too narrow, so it needn't be nearer the real one than the gap without.", "r²SCAN+U can choose the wrong magnetic order, or give one to a crystal that really has none."], "values": {"static_permittivity": 15.9, "electronic_permittivity": 5.13, "ionic_permittivity": 10.7, "refractive_index": 2.26, "principal_refractive_indices": [2.219, 2.26, 2.312], "birefringence": 0.093, "reflectance_below_the_gap": 0.15, "electronic_polarisability_Å3_per_formula_unit": 10.2, "static_permittivity_tensor": [[16.5, 0, 0], [0, 15.5, 0], [0, 0, 15.6]], "electronic_permittivity_tensor": [[5.11, 0, 0], [0, 5.35, 0], [0, 0, 4.92]], "born_charges_e": [{"site": "Cr", "mean": 3.26, "tensor": [[2.95, 0, 0.14], [0, 3.42, 0], [0.24, 0, 3.41]]}, {"site": "U", "mean": 6.62, "tensor": [[6.91, 0, 0], [0, 6.88, 0], [-0.21, 0, 6.06]]}, {"site": "O1", "mean": -2.48, "tensor": [[-2.33, 0.46, 1.49], [0.44, -2.62, -0.41], [1.48, -0.55, -2.48]]}, {"site": "O2", "mean": -2.46, "tensor": [[-2.6, -1.5, 1.02], [-1.38, -2.53, 0.29], [0.88, 0.32, -2.26]]}], "infrared_active_frequencies_cm-1": [88, 92, 152, 153, 183, 202, 231, 277, 280, 298, 318, 341, 355, 381, 408, 433, 446, 455, 460, 463, 470, 479, 522, 579, 710], "permittivity_that_each_adds": [0.17, 0.0, 0.66, 0.17, 0.81, 0.01, 0.85, 0.43, 0.05, 0.31, 0.09, 0.25, 0.14, 0.05, 0.26, 1.98, 0.03, 2.21, 0.18, 1.66, 0.11, 0.0, 0.29, 0.02, 0.0], "other_optical_frequencies_cm-1": [71, 89, 125, 129, 144, 150, 155, 185, 186, 194, 219, 258, 265, 269, 288, 293, 314, 329, 333, 336, 346, 357, 359, 371, 401, 411, 411, 423, 446, 457, 457, 463, 469, 472, 476, 487, 499, 532, 539, 578, 662, 688, 689, 725], "highest_polar_longitudinal_frequency_cm-1": 732}, "structure": {"cell": {"a": 4.874, "b": 11.837, "c": 5.095}, "sites": [["Cr", "4c", 0, 0.0633, 0.25], ["U", "4c", 0, 0.3328, 0.25], ["O", "8d", 0.2207, 0.1886, 0.0955], ["O", "8d", 0.2747, 0.4483, 0.0705]], "relaxed_in": "r²SCAN+U (U = 1 eV on Cr and 1 eV on uranium)", "starting_structure": "a measured one from the Crystallography Open Database"}, "ground_state": {"method": "r²SCAN+U", "program": "dft", "energy_above_hull_meV_per_atom": 0, "magnetic_order": "ferromagnetic"}, "notes_on_the_results": {"notes": ["Of the 10.7 that the ions add to the mean permittivity, 2.21 comes from the vibration at 455 cm⁻¹ (kinetic energy 71% O and 28% Cr), 1.98 from that at 433 cm⁻¹ (73% O and 25% Cr) and 1.66 from that at 463 cm⁻¹ (86% O and 12% Cr). The lowest vibration that adds 0.1 or more is at 88 cm⁻¹ (37% U, 35% O and 28% Cr), and adds 0.17. The polar vibrations' mean frequency, weighted by what each adds and taken over inverse squares, is 270 cm⁻¹.", "The lowest optical vibration's kinetic energy is 91% U, and the highest one's 100% O.", "The structure's symmetry forbids piezoelectricity.", "For comparison, the crystal was relaxed again and calculated wholly in PBEsol, with a U of 2.8 eV on Cr and 4 eV on uranium. Its volume there is 0.5% smaller. Its gap on the k-mesh is then 2.00 eV. That gives a mean electronic permittivity of 6.07 and a static one of 16.8, with the lowest vibration at 68 cm⁻¹. That relaxation, and any run in PBEsol with phonons or Berry phases, count in this record's times, but not in its values."]}, "run_times": {"this_property": ["r²SCAN+U finite-difference Γ-point phonons with their ground state (24 atoms, 60 k-points, spin-polarised): 18 min on 16 vCPUs (Intel Xeon).", "r²SCAN+U single point with Berry-phase polarisation, 19 runs (24 atoms, 108 k-points, spin-polarised): 2.5 to 6.3 min each on 16 vCPUs, summing to 97 min.", "HSE06 single point (24 atoms, 18 k-points, spin-polarised): 4.4 min on 16 vCPUs (Intel Xeon).", "HSE06 DFPT permittivity and Born charges with their ground state (24 atoms, 18 k-points, spin-polarised): 21 min on 32 vCPUs (Intel Xeon).", "PBEsol+U single point, 4 runs (24 atoms, spin-polarised): from 16 s (18 k-points, light settings) to 59 s (32 k-points) on 4 vCPUs (AMD EPYC), summing to 2.2 min.", "PBEsol+U single point (24 atoms, 144 k-points, spin-polarised): 38 s on 16 vCPUs (AMD EPYC).", "PBEsol+U search for the lowest filling of the orbitals, 2 runs (24 atoms, 8 k-points, spin-polarised, light settings): 12 to 23 s each on 4 vCPUs (AMD EPYC).", "PBEsol+U relaxation (24 atoms, 32 k-points, spin-polarised, 6 steps): 65 s on 16 vCPUs (AMD EPYC).", "PBEsol+U single point with band energies, 3 runs (24 atoms, 144 k-points, spin-polarised): from 38 s (bands at 51 k-points) to 63 s (bands at 69 k-points) on 16 vCPUs (AMD EPYC), summing to 2.5 min.", "PBEsol+U DFPT Γ-point phonons, permittivity and Born charges with their ground state (24 atoms, 60 k-points, 240-point k-mesh for the field's response in a reduced basis, spin-polarised): 32 min on 16 vCPUs (Intel Xeon).", "Together these used 53 vCPU-hours."]}}